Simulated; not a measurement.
{"formula": "CsPbBr3", "space_group": "Pnma", "property": "the band gap in LAK, TASK, mTASK or HLE17, semilocal stand-ins for a hybrid", "method": {"name": "a meta-GGA made for gaps, starting from the crystal as relaxed in r²SCAN+rVV10", "program": "VASP 6.6.1", "settings": {"functional": "TASK"}, "run_in": "TASK", "in_general": "Each meta-GGA is self-consistent on the ground state's structure and magnetic order, without spin–orbit coupling. In our tests against measured gaps, mean errors for s–p semiconductors and wide-gap insulators were: TASK +0.1 and −0.5 eV, mTASK +0.4 and +0.5, LAK −0.2 and −2.4, HLE17 −0.3 and −1.7, and r²SCAN −0.6 and −2.5. All were low for oxides with empty d shells, and TASK averaged −0.7 in oxides and fluorides. VASP gives the levels, and our own scripts find the band edges. Any check in GPAW calls Libxc through a wrapper of our own for LAK and HLE17, and makes some of its PAW files afresh.", "caveats": ["With Tl, Pb or Bi, TASK's gaps lay 0.9 eV over the measured ones on average in our 15 tests, partly for want of spin–orbit coupling."]}, "notes": ["With Tl, Pb or Bi, TASK's gaps lay 0.9 eV over the measured ones on average in our 15 tests, partly for want of spin–orbit coupling."], "values": {"band_gap_in_TASK_in_eV": 3.33, "excess_of_the_least_direct_gap_over_the_band_gap_in_TASK_in_eV": 0}, "structure": {"cell": {"a": 8.434, "b": 11.736, "c": 7.909}, "sites": [["Cs", "4c", 0.0727, 0.25, 0.4746], ["Pb", "4a", 0, 0, 0], ["Br", "4c", 0.4958, 0.25, 0.57], ["Br", "8d", 0.196, 0.5362, 0.6891]], "relaxed_in": "r²SCAN+rVV10", "starting_structure": "a measured one from the Crystallography Open Database"}, "notes_on_the_results": {"notes": ["Band gap in TASK, by VASP, on the structure that r²SCAN+rVV10 gave: 3.33 eV, direct, at Γ.", "Band gap in r²SCAN+rVV10 itself, by our DFT code in the ground state: 2.34 eV, direct, at Γ."]}, "run_times": {"this_calculation": ["VASP, TASK ground state and band-edge search (20 atoms, 18 k-points): 9.4 min on 16 vCPUs (AMD EPYC)."]}}